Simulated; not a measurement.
{"formula": "PbZrO3", "space_group": "P4mm", "property": "infrared spectrum", "method": {"name": "r²SCAN, from the harmonic vibrations at Γ and the Born charges", "program": "dft", "known_error": "In our tests of r²SCAN on 200 measured infrared and Raman lines of 41 crystals, half of the frequencies were within 1.6% and nine in ten within 7%, soft ones worst, but no intensity was compared with a measurement."}, "notes": ["By symmetry, the optical modes are B1, seen in Raman spectra alone; and 3A1 + 4E, seen in both Raman and infrared spectra.", "Only a few kinds of bond are examined in naming a mode's motion, so it may also stretch others.", "The lines are at their harmonic, transverse frequencies, and a negative one is imaginary. Stability away from Γ wasn't calculated. Intensities are areas, averaged over directions and for a mole of the formula as it's written. A relative one has the largest as 100, and is null where symmetry forbids the line. Brackets give the direction of the field that is absorbed. Only the main shares of the kinetic energy are given.", "r²SCAN can greatly overstate the polar distortion of a salt of Pb or Bi, and the frequencies and the static permittivity may then be well off.", "The values leave out spin–orbit coupling.", "The remaining notes are on the crystal's structure and ground state.", "The gap in r²SCAN is typically 20 to 30% too narrow, by our tests.", "With spin–orbit coupling a gap in r²SCAN is usually too narrow, so it needn't be nearer the real one than the gap without."], "caution": "Some of these results are doubtful; see the notes after them.", "structure": {"cell": {"a": 4.134, "c": 4.281}, "sites": [["Pb", "1a", 0, 0, 0], ["Zr", "1b", 0.5, 0.5, 0.4279], ["O", "1b", 0.5, 0.5, 0.8878], ["O", "2c", 0.5, 0, 0.3483]], "relaxed_in": "r²SCAN", "starting_structure": "a calculated one from the Open Quantum Materials Database"}, "values": {"infrared_active_lines": 7, "strongest_line_cm-1": null, "as_calculated_for_the_unstable_structure": {"strongest_line_cm-1": 536, "its_intensity_km_per_mol": 1563, "total_intensity_km_per_mol": 6758, "highest_polar_longitudinal_frequency_cm-1": 700, "lines": [{"frequency_cm-1": -63, "symmetry": "E (⊥ c)", "relative_intensity": 81, "raman_active": true, "kinetic_energy": "O 51%, Pb 34%"}, {"frequency_cm-1": 140, "symmetry": "A1 (∥ c)", "relative_intensity": 6, "raman_active": true, "kinetic_energy": "Pb 40%, Zr 40%, O 20%"}, {"frequency_cm-1": 195, "symmetry": "E (⊥ c)", "relative_intensity": 81, "raman_active": true, "kinetic_energy": "O 66%, Zr 31%"}, {"frequency_cm-1": 213, "symmetry": "E (⊥ c)", "relative_intensity": 34, "raman_active": true, "kinetic_energy": "O 73%, Zr 24%"}, {"frequency_cm-1": 267, "symmetry": "B1", "relative_intensity": null, "raman_active": true, "kinetic_energy": "O 100%"}, {"frequency_cm-1": 280, "symmetry": "A1 (∥ c)", "relative_intensity": 78, "raman_active": true, "kinetic_energy": "O 71%, Zr 29%"}, {"frequency_cm-1": 536, "symmetry": "E (⊥ c)", "relative_intensity": 100, "raman_active": true, "kinetic_energy": "O 96%", "motion": "stretches Zr–O"}, {"frequency_cm-1": 556, "symmetry": "A1 (∥ c)", "relative_intensity": 54, "raman_active": true, "kinetic_energy": "O 95%", "motion": "stretches Zr–O"}]}}, "ground_state": {"method": "r²SCAN", "program": "dft", "energy_above_hull_meV_per_atom": 48, "magnetic_order": "none"}, "notes_on_the_results": {"notes": ["The second strongest line, at 63i cm⁻¹, is 81% as strong as the strongest, so a small error could make them change places. No line or strength counts as a value, since the structure is unstable.", "The Born charges, as means over directions and each element's atoms, are 3.50 for Pb, 5.58 for Zr and −3.03 for O. A line's dipole needn't follow from the mean Born charges, since their principal values run from −4.49 to −2.05 for O.", "An imaginary frequency means that in r²SCAN the crystal would distort along that vibration. Moving the atoms along the vibration at 63i cm⁻¹ would lower the space group to Cm or Pm, or further, depending on how its components are combined.", "The remaining notes are on the crystal's structure and ground state.", "Another structure of this formula, a measured one (COD 2003071) in space group Pbam, lies 14 meV per atom below the crystal."]}, "run_times": {"this_property": ["r²SCAN DFPT Γ-point phonons, permittivity and Born charges with their ground state (5 atoms, 128 k-points, further k-points of its own for the field's response): 22 s on 4 vCPUs (AMD EPYC)."]}}